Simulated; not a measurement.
{"formula": "FeWTe2", "space_group": "P3m1", "property": "orbital make-up of the electronic states", "method": {"name": "r²SCAN+rVV10, with Löwdin's projections of the states", "program": "our DFT code", "known_error": "In our tests on 61 crystals, our DFT code and VASP agreed within 0.05 eV on a centre and 1 point on a share nine times in ten, but another choice of orbitals often changes a share by 10 to 60% of itself, and typically moves a centre by 0.1 eV, or by 0.3 for an early metal's d and 0.7 for a metal's p."}, "notes": ["Our DFT code projects the states on free atoms' orbitals, made orthogonal by Löwdin's method, and our own script averages over energy, so counts and shares are approximate.", "A shell's centre is the mean energy of the middle 80% of its filled states, over all its element's atoms, and its marks are the means around their 10% and 90% points. Its count includes its share of the bonds, so a formally empty shell has one too.", "Energies are from the Fermi level, and states are counted down to −12 eV, or −17 for W 5d, Te 5s and Te 5p. A shell may have gaps between its marks, so its centre is a mean and needn't be a level. Weight in a distant band can pull a mark far out, and the centre too.", "Densities of states are of both spins, and are converged to about 5%, except beside narrow peaks and in dips. Those at the Fermi level are averaged over about 0.1 eV, so beside a steep edge they take in its tail.", "The rest of the states lies in shells that aren't named, such as most elements' outer s, or in no orbital, as between the atoms. Most metals' empty p shells aren't projected on, so their neighbours' counts and shares take in part of that weight.", "These states are calculated without spin–orbit coupling, which would split Te 5p and W 5d.", "The remaining notes are on the crystal's structure and ground state.", "r²SCAN+rVV10 can give a metal moments that are too large, or that the real one lacks, and can choose the wrong order."], "caution": "The crystal's structure or ground state is in some doubt; see the notes after the results.", "structure": {"cell": {"a": 3.907, "c": 6.921}, "sites": [["Fe", "1a", 0, 0, 0], ["W", "1b", "1/3", "2/3", 0.1142], ["Te", "1a", 0, 0, 0.3594], ["Te", "1c", "2/3", "1/3", 0.824]], "relaxed_in": "r²SCAN+rVV10", "starting_structure": "a calculated one from the Alexandria database"}, "values": {"filled_shells": {"Fe 3d": {"electrons_per_atom": 7.0, "centre_eV": -2.02, "lower_mark_eV": -4.3, "upper_mark_eV": -0.6}, "W 5d": {"electrons_per_atom": 5.0, "centre_eV": -2.93, "lower_mark_eV": -6.1, "upper_mark_eV": -1.0}, "Te 5s": {"electrons_per_atom": 1.8, "centre_eV": -11.86, "lower_mark_eV": -12.8, "upper_mark_eV": -7.1}, "Te 5p": {"electrons_per_atom": 4.2, "centre_eV": -3.7, "lower_mark_eV": -5.8, "upper_mark_eV": -1.2}}, "states_at_the_fermi_level_per_eV_per_atom": 0.011, "mean_states_per_eV_per_atom_in_ranges_from_the_fermi_level": {"−1.5 to 0 eV": 0.78, "−0.3 to 0 eV": 0.23, "0 to 0.3 eV": 0.022, "0 to 1.5 eV": 0.37}, "shares_at_the_fermi_level_percent": {"Fe 3d": 54, "Te 5p": 29, "W 5d": 12, "Te 5s": 1, "the rest": 4}, "states_at_the_fermi_level_per_eV_per_atom_of_its_element": {"Fe 3d": 0.024, "W 5d": 0.005, "Te 5s": 0.0, "Te 5p": 0.007}}, "ground_state": {"method": "r²SCAN+rVV10", "program": "our DFT code", "energy_above_hull_meV_per_atom": 170, "magnetic_order": "antiferromagnetic", "kind_of_order_is_decided_in_this_method": false}, "notes_on_the_results": {"notes": ["Within 1.5 eV of the Fermi level the density of states, per eV and atom and averaged over about 0.1 eV, is highest (1.19) at −0.80 eV. It stays above half of that from −1.33 to −0.33 eV. Within 1.5 eV of the Fermi level it is lowest (0.008) at +0.05 eV.", "The remaining notes are on the crystal's structure and ground state.", "The magnetic order is undecided, since the lowest states are too close to rank with confidence.", "The ground state's bands, in r²SCAN+rVV10, touch or overlap only slightly, and that functional can close a real gap."]}, "run_times": {"this_property": ["Our DFT code, r²SCAN+rVV10 single point with density of states (8 atoms, 200 k-points, 1,700-point k-mesh for the density of states, spin-polarised): 67 s on 16 vCPUs (AMD EPYC)."]}}